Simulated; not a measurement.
{"reaction": "GeCl3(NH2) → GeCl2(NH2) + Cl", "what": "Loss of Cl from aminotrichlorogermane as a radical, in the gas", "ligands": {"NH2": "amido"}, "about": "Each species is calculated as one uncharged molecule in vacuum, in its lowest form found, whatever its form in a real solid, liquid or vapour. Molecules are chosen to fill series, and some have never been made.", "series": ["Loss of Cl from MCl3(NH2) as a radical, in the gas", "Loss of X from Ge(NH2)X3 as a radical, in the gas", "Loss of Cl from GeCl3Z as a radical, in the gas", "Loss of Cl from GeClₙ(NH2)₄₋ₙ as a radical, in the gas"], "method": {"program": "The DFT code, in Gaussian basis sets, with all electrons and scalar relativity (X2C).", "structures": "Shapes, conformers and spins were searched with the learned potential OrbMol-v2. The lowest few of each spin were then relaxed in PBE0-D3(BJ), which also gave the harmonic vibrations. That used x2c-TZVPPall on C and H, and the energies' basis on other atoms.", "energies": "Single points on those structures, each with a search for lower electronic states, in x2c-TZVPPall (quadruple zeta from K on) with added diffuse functions, and with no counterpoise correction. Open shells are unrestricted, and so is a singlet where that lowers it. Each species has the spin that is lowest in ωB97M-V, which is the main method. ωB97M(2) is a double hybrid.", "CCSD(T)": "On restricted Hartree–Fock orbitals, in x2c-TZVPPall, plus MP2's change on going to x2c-QZVPPall with added diffuse functions. Hf to Hg instead have cc-pwCVTZ-PP and cc-pwCVQZ-PP, with core potentials. The valence is correlated, with any shells just under it, and the rest is frozen. It isn't extrapolated to a complete basis.", "thermal_terms": "An ideal gas at 1 bar, of rigid rotors with PBE0-D3(BJ)'s unscaled harmonic vibrations. The entropy of modes under about 100 cm⁻¹ is damped by Grimme's formula. Only one conformer counts, so entropies and free energies of floppy molecules are rough. All the methods share these terms, and the spin–orbit shift.", "charges_and_bond_orders": "Intrinsic charges and spin populations come from the DFT code's own form of intrinsic atomic orbitals, and bond orders are Wiberg–Mayer indices in similar orbitals.", "spin_orbit_coupling": "Only degenerate radicals' first-order lowering is counted, from their PBE0 orbitals, or for a free atom from the DFT code's built-in PBE atom."}, "check_against_measurements": "On 36 measured main-group bond enthalpies (nearly all to H, halogens or alkyls, and none of them to Ga or In), ωB97M-V is off by a mean of 10 kJ/mol (3.1%), and passes the marks that were set beforehand. Its changes between like molecules are 18% off, and 40 of the 40 clear ones have the right sign. The other methods' mean errors are PBE0-D3(BJ) 4.7% on 39, r²SCAN-D4 5.4% on 39, ωB97M(2) 3.3%, CCSD(T) 3.3% on 38. Cases that the two ωB97M functionals were probably fitted to don't count for those.", "check_of_the_search": "Of 139 random reactions that were searched again, with 2.5 times the effort and other random starts, 0 of 263 species and 2 of 32 saddles came out over 4 kJ/mol lower. The largest fall in a barrier was 41 kJ/mol (13%). The reaction enthalpies moved by a mean of 0.1 kJ/mol (0.04%). That leaves out 1 whose repeat hadn't ended.", "products_less_reactants": {"enthalpy_at_298_K_kJ_per_mol": {"ωB97M-V": 375.0, "PBE0-D3(BJ)": 369.5, "r²SCAN-D4": 364.6, "ωB97M(2)": 381.5, "CCSD(T)": 378.3}, "agreement": "The 5 values agree on its sign. They span 17 kJ/mol, or 5% of ωB97M-V's.", "its_parts_kJ_per_mol": {"ωB97M-V electronic energy": 382.1, "spin–orbit shift": -3.7, "PBE0-D3(BJ) zero-point energy": -5.7, "heating to 298 K": 2.3}, "PBE0-D3(BJ)_entropy_at_298_K_J_per_mol_K": 138, "ωB97M-V_Gibbs_energy_at_1_bar_kJ_per_mol": {"298 K": 334, "500 K": 306, "700 K": 277}, "D3(BJ)_dispersion's_part_of_PBE0's_value_kJ_per_mol": 6.9}, "the_broken_bond_in_PBE0-D3(BJ)": {"ligand": "Cl", "distances_Å": {"Ge–Cl": 2.138}, "bond_order": 0.84, "relaxed_force_constant_N_per_m": 249, "ligand's_intrinsic_charge_e": -0.31, "ligand's_Bader_charge_e": -0.54, "electronic_energy_to_part_the_unrelaxed_fragments_kJ_per_mol": 381, "their_relaxation_afterwards_kJ_per_mol": {"the rest": -6, "the ligand": 0}}, "ceilings_on_the_rate": {"method": "A rough ceiling, as no path was searched: the equilibrium constant, times the rate at which the two products would rejoin if every collision of hard spheres 5 Å across did so, and at most kT/h. A barrier to rejoining, a change of spin or the need to line up makes the real rate lower, perhaps by powers of ten. It's the forward rate alone, in the high-pressure limit, so a small molecule at a reactor's pressure can be far slower, and a surface far faster. The rates aren't checked against measurements, and an error of 10 kJ/mol changes one 8-fold at 300 °C. The methods share their entropies, whose error can be tenfold too, and isn't in the spread.", "200 °C": {"log10_of_the_rate_per_s": {"ωB97M-V": -24.3, "PBE0-D3(BJ)": -23.7, "r²SCAN-D4": -23.1, "ωB97M(2)": -25.0, "CCSD(T)": -24.7}, "spread_across_methods_in_powers_of_ten": 1.9, "in_ωB97M-V": {"set_by": "the products' parting", "ΔH_kJ_per_mol": 375, "log10_of_the_prefactor_of_exp(−ΔH/RT)_per_s": 17.1}}, "300 °C": {"log10_of_the_rate_per_s": {"ωB97M-V": -17.1, "PBE0-D3(BJ)": -16.6, "r²SCAN-D4": -16.1, "ωB97M(2)": -17.7, "CCSD(T)": -17.4}, "spread_across_methods_in_powers_of_ten": 1.5, "in_ωB97M-V": {"set_by": "the products' parting", "ΔH_kJ_per_mol": 375, "log10_of_the_prefactor_of_exp(−ΔH/RT)_per_s": 17.1}}, "400 °C": {"log10_of_the_rate_per_s": {"ωB97M-V": -12.0, "PBE0-D3(BJ)": -11.6, "r²SCAN-D4": -11.2, "ωB97M(2)": -12.5, "CCSD(T)": -12.3}, "spread_across_methods_in_powers_of_ten": 1.3, "in_ωB97M-V": {"set_by": "the products' parting", "ΔH_kJ_per_mol": 375, "log10_of_the_prefactor_of_exp(−ΔH/RT)_per_s": 17.1}}}, "species": [{"species": "GeCl3(NH2)", "name": "aminotrichlorogermane", "formula": "H2Cl3GeN", "spin": "singlet", "starts_relaxed": {"by the learned potential": 24, "by DFT, until clearly higher": 4}, "in_PBE0-D3(BJ)": {"bonds_to_the_centre": [{"ligand": "Cl", "count": 1, "distances_Å": {"Ge–Cl": 2.138}, "bond_order": 0.84, "relaxed_force_constant_N_per_m": 249, "ligand's_intrinsic_charge_e": -0.31}, {"ligand": "Cl", "count": 2, "distances_Å": {"Ge–Cl": 2.12}, "bond_order": 0.89, "relaxed_force_constant_N_per_m": 270, "ligand's_intrinsic_charge_e": -0.28}, {"ligand": "NH2", "count": 1, "distances_Å": {"Ge–N": 1.799}, "bond_order": 0.92, "relaxed_force_constant_N_per_m": 350, "ligand's_intrinsic_charge_e": -0.27}], "angles_degrees": {"Cl–Ge–Cl": [107, 111], "Cl–Ge–N": [108, 115]}, "centre's_charge_e": {"intrinsic": 1.14, "Bader": 2.05}, "dipole_moment_D": 2.3, "highest_filled_level_eV": -8.66, "orbital_gap_eV": 7.01, "zero_point_energy_kJ_per_mol": 79.5, "entropy_at_298_K_J_per_mol_K": 373, "strongest_harmonic_infrared_bands_[cm⁻¹,km/mol]": [[434, 72], [451, 86], [574, 190], [3555, 37], [3656, 36]], "atoms_Å": "Ge 0.000 0.000 0.000; Cl -0.791 1.861 -0.691; Cl 0.526 0.261 2.037; Cl 1.718 -0.424 -1.166; N -1.116 -1.406 -0.116; H -1.947 -1.304 0.452; H -1.380 -1.628 -1.067"}}, {"species": "GeCl2(NH2)", "name": "amidodichlorogermanium", "formula": "H2Cl2GeN", "spin": "doublet", "⟨S²⟩_in_ωB97M-V": 0.755, "starts_relaxed": {"by the learned potential": 24, "by DFT, until clearly higher": 3}, "in_PBE0-D3(BJ)": {"bonds_to_the_centre": [{"ligand": "Cl", "count": 2, "distances_Å": {"Ge–Cl": 2.165}, "bond_order": 0.92, "relaxed_force_constant_N_per_m": 218, "ligand's_intrinsic_charge_e": -0.3}, {"ligand": "NH2", "count": 1, "distances_Å": {"Ge–N": 1.831}, "bond_order": 1.02, "relaxed_force_constant_N_per_m": 285, "ligand's_intrinsic_charge_e": -0.22}], "angles_degrees": {"Cl–Ge–Cl": [110], "Cl–Ge–N": [105]}, "centre's_charge_e": {"intrinsic": 0.82, "Bader": 1.49}, "centre's_intrinsic_spin_population": 0.55, "dipole_moment_D": 3.25, "highest_filled_level_eV": -6.82, "orbital_gap_eV": 2.99, "zero_point_energy_kJ_per_mol": 73.8, "entropy_at_298_K_J_per_mol_K": 346, "strongest_harmonic_infrared_bands_[cm⁻¹,km/mol]": [[405, 97], [548, 135], [676, 36], [1554, 39], [3543, 47]], "atoms_Å": "Ge 0.000 0.000 0.000; Cl -1.044 1.885 -0.206; Cl 0.345 -0.427 2.094; N 1.662 0.290 -0.710; H 1.658 0.593 -1.675; H 2.306 -0.482 -0.592"}}, {"species": "Cl", "name": "chlorine atom", "formula": "Cl", "smiles": "[Cl]", "spin": "doublet", "⟨S²⟩_in_ωB97M-V": 0.752}], "run_times": ["search over shapes, conformers and spins, with the learned potential OrbMol-v2, 2 runs (6 to 7 atoms): 27 to 31 s each on 4 vCPUs (AMD EPYC).", "PBE0-D3(BJ) relaxations and vibrations, in the DFT code, 3 runs (1 to 7 atoms): 5 to 306 s each on 4 vCPUs (AMD EPYC, Intel Xeon).", "single points in four functionals, with PBE0's charges and bond orders, in the DFT code, 3 runs (1 to 7 atoms): 7 to 87 s each on 4 vCPUs (AMD EPYC, Intel Xeon).", "CCSD(T) in a triple-zeta basis, and MP2 in a quadruple-zeta one, in the DFT code, 2 runs (6 to 7 atoms): 36 to 70 s each on 8 vCPUs (AMD EPYC).", "CCSD(T) in a triple-zeta basis, and MP2 in a quadruple-zeta one, in the DFT code (1 atoms): 4 s on 4 vCPUs (AMD EPYC).", "PBE0-D3(BJ) single points of the two unrelaxed fragments, in the DFT code (6 atoms): 6 s on 4 vCPUs (AMD EPYC)."]}